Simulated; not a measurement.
{"formula": "CaTe", "space_group": "Fm-3m", "property": "an insulator's band gap by Slater's half-occupation idea, a semilocal stand-in for GW", "method": {"name": "the DFT-1/2 method, starting from the crystal as relaxed in r²SCAN+rVV10", "program": "VASP 6.6.1; Quantum ESPRESSO 7.5 for the free atoms' tabulated potentials", "run_in": "PBEsol-1/2", "in_general": "Ferreira, Marques and Teles's method (2008) adds to PBEsol the change in an atom's potential on losing half an electron, cut off to give the widest gap. It is self-consistent, without spin–orbit coupling. Against Tran and Blaha's measured gaps (2017), ours average 0.3 eV too wide for 32 semiconductors (at worst 1.0), and too narrow for five wide-gap oxides (0.5), seven wide-gap halides (1.0), and copper(I) oxide and halides (0.9). Quantum ESPRESSO's atomic code gives that change in the potential, and VASP the levels. Our own scripts trim the change, add it to the PAW data, choose the shells and radii, and find the band edges.", "caveats": ["Its base functional and its rule for d shells were kept here partly because the alternatives overshot measured gaps further, and this crystal may have been among those compared."]}, "values": {"band_gap_in_PBEsol-1/2_in_eV": 2.99, "excess_of_the_least_direct_gap_over_the_band_gap_in_PBEsol-1/2_in_eV": 0.89}, "structure": {"cell": {"a": 6.348}, "sites": [["Ca", "4a", 0, 0, 0], ["Te", "4b", 0.5, 0.5, 0.5]], "relaxed_in": "r²SCAN+rVV10", "starting_structure": "a measured one from the Crystallography Open Database"}, "notes_on_the_results": {"notes": ["Band gap in PBEsol-1/2, by VASP, on the structure that r²SCAN+rVV10 gave: 2.99 eV, indirect, from Γ to X. The least direct gap is 3.88 eV, at X.", "In plain PBEsol, the valence top's projection on the atoms' orbitals is 98% Te p. Half an electron was taken from Te 5p.", "The radius was scanned on a coarser k-mesh, where plain PBEsol gives a gap of 1.41 eV. With Te 5p's potential cut off at 1.81, 2.12 and 2.47 Å, the gap is 2.66, 2.96 and 2.90 eV, so 2.23 Å was taken, at the peak of a curve through those.", "With the correction, the projection is 98% Te p at the valence top, and 85% Ca d and 15% Te d at the conduction bottom.", "Band gap in r²SCAN+rVV10 itself, by our DFT code in the ground state: 1.88 eV, indirect, from Γ to X."]}, "run_times": {"this_calculation": ["VASP, PBEsol-1/2 ground state and band-edge search, with the coarser runs that choose the correction (2 atoms, 5×5×5 k-mesh): 35 s on 16 vCPUs (AMD EPYC)."]}}